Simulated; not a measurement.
{"formula": "CsCu2TcI8", "space_group": "C2/m", "property": "relaxed structure and formation energy", "method": {"name": "r²SCAN+U+rVV10 (U = 3 eV on Cu)", "program": "dft", "known_error": "On oxides, oxysalts and halides of mono- and divalent Cu in our tests, each left out of the fit of its elements' energies, it missed measured formation enthalpies by 0.02 eV per atom on average. Its competing phases and elements may have used any of our builds. Put on one zero, their energies agreed within 0.13 meV per atom in nine of ten, but about one magnetic run in fifty ended in another state."}, "notes": ["The values with spin–orbit coupling rest on a further run, with no atom moved and the spins started along c. All the others leave it out.", "The hull is built from a list of measured and predicted phases of these elements, in the same method. Most of those were relaxed by a learned potential and then loosely by DFT, which in a few left the potential's cell as it was.", "The energies of the metals with a U, and of O₂, F₂ and Cl₂, each have a shift that is fitted to measured formation enthalpies.", "The density takes Tc's mass number as 98.", "A label such as I1 counts that element's sites, in the structure's order.", "Our list of phases has no other structure of this formula, so none was compared.", "Technetium has no stable isotope, so this crystal is radioactive.", "Its gap is called direct or indirect in the zone of the magnetic cell, which is twice as large as the crystal's primitive cell and folds its bands.", "With spin–orbit coupling a gap in r²SCAN+U+rVV10 is usually too narrow, so it needn't be nearer the real one than the gap without.", "r²SCAN+U+rVV10 can choose the wrong magnetic order, or give one to a crystal that really has none."], "caution": "Some of these results are doubtful; see the notes after them.", "values": {"formation_energy_eV_per_atom": -0.481, "energy_above_hull_meV_per_atom": 68, "band_gap_eV": 0.14, "gap_is_direct": false, "least_direct_gap_eV": 0.16, "density_g_per_cm3": 5.21, "volume_Å3_per_atom": 36.47, "magnetic_order": "antiferromagnetic", "kind_of_order_is_decided_in_this_method": true, "net_moment_μB_per_formula_unit": 0.0, "formation_energy_with_spin_orbit_eV_per_atom": -0.473, "band_gap_with_spin_orbit_eV": 0.0, "dimensions_of_bonding": 3, "is_polar": false, "nearest_neighbours_Å": {"Cu–I": 2.54, "Tc–I": 2.72, "Cs–I": 3.86}, "neighbours": {"Cs": "10 I (4 at 3.86, 4 at 4.22 and 2 at 4.38 Å) [2 more I at 4.79 Å]", "Cu": "4 I (1 at 2.54, 1 at 2.55 and 2 at 2.66 Å) [CuI₄ tetrahedron, angles 95 to 117°]", "Tc": "6 I (2 at 2.72 and 4 at 2.74 Å) [TcI₆ octahedron]", "I1": "1 Cu at 2.54 Å and 1 Tc at 2.72 Å (Cu–I–Tc 117°)", "I2": "1 Cu at 2.55 Å and 3 Cs (2 at 4.22 and 1 at 4.38 Å)", "I3": "1 Cu at 2.66 Å, 1 Tc at 2.74 Å (Cu–I–Tc 118°) and 1 Cs at 3.86 Å"}, "lowest_mixture_of_other_formulas": [{"formula": "Cu4I5", "space_group": "I-4", "share_of_atoms": 0.375, "formation_energy_eV_per_atom": -0.343, "structure_is_from": "OQMD"}, {"formula": "Cs2TcI6", "space_group": "Fm-3m", "share_of_atoms": 0.375, "formation_energy_eV_per_atom": -1.001, "structure_is_from": "the Materials Project"}, {"formula": "TcI4", "space_group": "Pbca", "share_of_atoms": 0.208, "formation_energy_eV_per_atom": -0.215, "structure_is_by_analogy": true}, {"formula": "I2", "share_of_atoms": 0.042}], "energy_above_that_mixture_meV_per_atom": 68}, "structure": {"cell": {"a": 11.522, "b": 7.762, "c": 10.226, "beta": 106.85}, "sites": [["Cs", "2a", 0, 0, 0], ["Cu", "4i", 0.4038, 0, 0.6911], ["Tc", "2c", 0, 0, 0.5], ["I", "4i", 0.2278, 0, 0.4734], ["I", "4i", 0.3528, 0, 0.9182], ["I", "8j", 0.0614, 0.2476, 0.699]], "relaxed_in": "r²SCAN+U+rVV10 (U = 3 eV on Cu)", "before_relaxation": {"source": "a calculated one from the Alexandria database", "space_group": "C2/m", "cell": {"a": 11.662, "b": 7.735, "c": 10.932, "beta": 102.61}, "sites": [["Cs", "2a", 0, 0, 0], ["Cu", "4i", 0.3889, 0, 0.6959], ["Tc", "2c", 0, 0, 0.5], ["I", "4i", 0.2328, 0, 0.4919], ["I", "4i", 0.3378, 0, 0.9087], ["I", "8j", 0.0414, 0.2454, 0.6857]]}}, "notes_on_the_results": {"notes": ["DFT reaches this structure both by itself and after a learned potential has taken the relaxation's first steps. No distortion of lower symmetry was looked for, except any that an order of spins or orbitals brings, so the crystal may be unstable against one.", "Through its 4 I, Cu shares corners with 3 Tc. Through its 6 I, Tc shares corners with 6 Cu. That count leaves out Cs.", "The formation energy is relative to bcc Cs, Cu's fitted energy, hcp Tc and solid I₂.", "Occupations of the d shells' natural orbitals, out of 1 for each spin, with U = 3 eV on Cu: Cu, majority 1.00, 0.99 × 3, 0.98 and minority 1.00, 0.99 × 3, 0.97.", "With spin–orbit coupling any gap is at most 0.05 eV.", "The crystal has moments on Tc, which has no U, and in our tests on such compounds so narrow a gap in r²SCAN+U+rVV10 was typically a seventh of HSE06's."]}, "run_times": {"relaxation_and_ground_state": ["The learned potential PET-MAD, first guess at the structure, which DFT may not use (12 atoms): 12 s on 4 vCPUs (AMD EPYC).", "r²SCAN+U+rVV10 single point, 3 runs (12 atoms): from 24 s (48 k-points, light settings) to 72 s (24 k-points, spin-polarised) on 4 vCPUs (Intel Xeon), summing to 2.1 min.", "r²SCAN+U+rVV10 single point, 22 runs (spin-polarised): from 11 s (12 atoms, 48 k-points, light settings) to 64 s (24 atoms, 32 k-points, light settings) on 16 vCPUs, summing to 8.5 min.", "r²SCAN+U+rVV10 relaxation, 7 runs (spin-polarised): from 6 s (12 atoms, 24 k-points, 2 steps) to 3.5 min (24 atoms, 120 k-points, 6 steps) on 16 vCPUs, summing to 7.4 min.", "r²SCAN+U+rVV10 single point with band energies, 3 runs (24 atoms, spin-polarised): from 60 s (18 k-points, bands at 12 k-points) to 3.2 min (120 k-points, bands at 46 k-points) on 16 vCPUs (Intel Xeon), summing to 7.5 min.", "r²SCAN+U+rVV10+SOC single point with band energies (24 atoms, 18 k-points, bands at 12 k-points): 2.3 min on 16 vCPUs (Intel Xeon).", "Together these used 7.0 vCPU-hours."]}}